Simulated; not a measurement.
{"formula": "Mg2Pt3O8", "space_group": "R-3m", "property": "electric field gradients and quadrupole couplings", "method": {"name": "r²SCAN", "program": "dft", "known_error": "In our tests on 74 crystals, 83 quadrupole couplings of various elements lay typically 10% from the measured ones, and within 25% four times in five, though small ones can be far off."}, "notes": ["The gradients are for atoms at rest. Vzz is the tensor's principal value of largest size. A coupling is the size of eQVzz/h, for the isotope's tabulated quadrupole moment Q (Stone, IAEA, INDC(NDS)-0833, 2021). A site's number counts its element's sites in the structure's order.", "Spin–orbit coupling is left out, which can move the gradients at and beside Pt. In our tests it moved some heavy elements' by next to nothing, and Bi's in Bi₂Se₃ by over half.", "The remaining notes are on the crystal's structure and ground state.", "In our tests on compounds of Rh, Ir, Pd, Pt or Au with oxygen or a halogen, the gap in r²SCAN was typically 30 to 50% narrower than HSE06's, which may itself be too wide."], "structure": {"cell": {"a": 6.018, "c": 14.593}, "sites": [["Mg", "6c", 0, 0, 0.353], ["Pt", "9d", 0.5, 0, 0.5], ["O", "6c", 0, 0, 0.0983], ["O", "18h", 0.1521, 0.8479, 0.2457]], "relaxed_in": "r²SCAN", "starting_structure": "a calculated one, made by putting other elements into a structure from the Materials Project or the Crystallography Open Database and relaxing it with the learned potential PET-OMat"}, "values": {"sites": {"Mg": {"Vzz_1e21_V_per_m2": -0.55, "asymmetry": 0.0, "Vzz_axis": "along c", "isotope": "25Mg", "quadrupole_coupling_size_MHz": 2.65, "highest_NQR_line_MHz": 0.794}, "Pt": {"Vzz_1e21_V_per_m2": null}, "O1": {"Vzz_1e21_V_per_m2": -6.95, "asymmetry": 0.0, "isotope": "17O", "quadrupole_coupling_size_MHz": 4.3, "highest_NQR_line_MHz": 1.29}, "O2": {"Vzz_1e21_V_per_m2": -12.2, "asymmetry": 0.36, "isotope": "17O", "quadrupole_coupling_size_MHz": 7.56, "highest_NQR_line_MHz": 2.21}}}, "ground_state": {"method": "r²SCAN", "program": "dft", "energy_above_hull_meV_per_atom": 27, "magnetic_order": "none"}, "notes_on_the_results": {"notes": ["In 10²¹ V/m², Vzz comes out as +9.9 (asymmetry 0.56) at Pt. That isn't given as a value, since it's what is left of large parts that cancel, on which our codes have disagreed."]}, "run_times": {"this_property": ["r²SCAN single point with electric field gradients (13 atoms, 7×7×7 k-mesh): 10 s on 4 vCPUs (AMD EPYC)."]}}